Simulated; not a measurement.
{"subject": "Diffusion of one Bi adatom on Si(100)-(2×1), with one H on each dimer atom", "series": ["Adatoms on Si(100)-(2×1), with one H on each dimer atom, in which the adatom changes"], "substrate": "The cell has H₂₄Si₅₆ and one adatom, in 10.87 × 10.87 Å at 90°, and is 25.8 Å high. The slab was cut from the bulk crystal, with 7 atomic layers and an H-capped back. The lowest 2 layers and their H are held. Its lattice constants are r²SCAN+rVV10's. This is the flat monohydride, whereas a wafer that was last cleaned in HF is rougher and richer in H. The clean slab was relaxed in each semilocal method, also from one random shake, which found nothing lower by over 0.02 eV.", "method": {"r²SCAN+rVV10": "Plane-wave PAW in the DFT code, with a cutoff of 510 eV (the middle of a smooth one), 2 × 2 k-points shifted off Γ, Gaussian smearing of 0.01 eV extrapolated to zero, and a dipole correction. Spin is collinear, with a free moment. Each site and saddle is converged to 0.03 eV/Å on DFT's own forces, and each saddle's DFT curvature along its path is negative or nearly zero, unless a doubt says otherwise. Forces had an SCF tolerance of 1e-6 eV an atom, which is looser than the default. Each energy had the default, and the program's search for lower electronic states.", "rev-vdW-DF2": "Converged in the same way in the same cell, with a cutoff of 510 eV. Its points began at r²SCAN+rVV10's, and it had no search of its own for other sites or paths.", "PBEsol": "Converged in the same way in the same cell, with a cutoff of 510 eV. Its points began at r²SCAN+rVV10's, and it had no search of its own for other sites or paths.", "HSE06+D3(BJ)": "Single points on r²SCAN+rVV10's structures, at 510 eV, with the search for lower electronic states. D3 has its published weights, under which its coefficients can jump along a path, so the barriers are HSE06's without it. Only each route's highest saddle was repeated.", "search": "The learned potential PET-MAD-S v1.6.0 and then PET-OMat-S v1.0.0, corrected to this case's 122 r²SCAN+rVV10 points, proposed the structures. From 15 unlike places it found 7 sites and traced 20 paths between sites. Exchange with the surface's atoms isn't covered. Every energy here is DFT's, but which sites a saddle joins, and the stability of each point in other directions, rest on that corrected potential. Two uncorrected potentials also relaxed starts on and between the surface's caps. DFT tried 1 proposal of theirs, which gave no site under the lowest until then. One more round let routes stop at minima beneath the surface that lie above the lowest site, and gave no clearly lower route on the corrected potential.", "left_out": "The energies have no zero-point or thermal part, and no spin–orbit coupling. The cell is neutral, and the surface has no defects but those named."}, "known_errors": ["Against 87 measured barriers on flat faces, mostly of metals, r²SCAN+rVV10's median error is 26% (0.08 eV), more often too high than too low, which misses our mark of 20%. Between cases that share an adatom or a substrate and differ by over 0.1 eV, it has the right order in 169 of 186 pairs, with a mean error of 47% of the mean difference. The measurements have errors too, and those of different laboratories sometimes differ severalfold. Only 9 of them aren't on metals (Ge(001), Si(001), TiO2(110), graphene), and there the median error is 31% (0.09 eV), or 26% in PBEsol.", "Against 26 measured adsorption energies of metal atoms, nearly all on metals, r²SCAN+rVV10's median error is 26% (0.53 eV; always guessing the measured median gives 15%), and it binds too strongly in 21. That misses our mark of 10%.", "A harder search from other starts, begun on another potential, was made for 19 random cases of this sort (4 slower ones, on the less symmetric faces above all, had not ended, and may do worse). It changed 1 of 18 barriers by over 0.03 eV (+0.12 eV), and 3 more had a value in only one of the searches. Rearranged structures are only met by chance, and it met one over 0.1 eV below the usual search's lowest in 4 of those cases. In one its lowest site was 0.1 eV (3%) lower.", "Thicker or wider slabs of this sort weren't tried with an adatom."], "meanings": "An adsorption energy is from the clean slab and the free atom, and is negative where the atom binds. A barrier for hopping is the highest saddle on the lowest route that was found from the adatom's lowest site to a copy of it, less that site's energy. A structure counts as rearranged, and not as a site, if an atom of the slab has left its place, or if the adatom lies over 2 Å below where it would touch the slab from above (by covalent radii). Hydrogen isn't counted in that height, and at a site the hydrogens may have turned, and one may have left its atom, by up to 4.2 Å.", "doubts": ["Some of these results are doubtful; see the notes after them."], "energies_eV": {"barrier for hopping, in the easiest direction": {"r²SCAN+rVV10": 1.843, "rev-vdW-DF2": 1.705, "PBEsol": 1.566, "HSE06": 1.904}, "adsorption energy": {"r²SCAN+rVV10": -1.783, "rev-vdW-DF2": -1.956, "PBEsol": -1.934, "HSE06+D3(BJ)": -2.025}, "adsorption energy in a structure with a surface bond to H opened": {"r²SCAN+rVV10": -1.072, "rev-vdW-DF2": -1.297, "PBEsol": -1.327}}, "agreement_between_methods": ["The barrier for hopping spans 0.338 eV among these 4 methods, or 19% of their mean size.", "The adsorption energy spans 0.242 eV among these 4 methods, or 13% of their mean size.", "The adsorption energy in a structure with a surface bond to H opened spans 0.255 eV among these 3 methods, or 21% of their mean size.", "They agree on the sign of each energy that more than one of them gives."], "rates_per_second": {"about": "At 25, 100, 250 and 400 °C, for crossing one copy of that saddle from the site that its barrier counts from, by transition-state theory with no tunnelling or recrossing. The prefactors haven't been checked against measurements, and an error of 0.1 eV in a barrier changes a rate 49-fold at 25 °C and 5.6-fold at 400 °C.", "hopping, in the easiest direction": {"prefactor": "6.2e12, 7.8e12, 1.1e13, 1.4e13 (assumed to be kT/h, so these rates may be tenfold off or more)", "r²SCAN+rVV10": "4.4e-19, 1.0e-12, 1.9e-5, 2.2e-1", "rev-vdW-DF2": "9.4e-17, 7.3e-11, 4.1e-4, 2.4e0", "PBEsol": "2.1e-14, 5.5e-9, 8.9e-3, 2.6e1", "HSE06": "4.1e-20, 1.5e-13, 5.0e-6, 7.8e-2", "fastest_over_slowest": "5.2e5, 3.7e4, 1.8e3, 3.4e2"}}, "routes_in_r²SCAN+rVV10": {"barrier for hopping, in the easiest direction": "Routes of this height span the whole plane. On the corrected potential one of them has 4 moves, of 0.1, 2.3, 2.3 and 0.1 Å, and advances by (2.7, 2.7) Å. A move of under 0.3 Å is the surface's own rearrangement, such as a dimer's flip. At its highest saddle it is mostly the surface's atoms that move."}, "sites_and_saddles_in_r²SCAN+rVV10": {"lowest site": {"nearest_neighbours_A": "2 Si at 2.66", "height_over_the_clean_slab's_outermost_atom_A": 0.58, "most_displaced_atom_of_the_slab": "H, by 1.57 Å, with its neighbours 1 Si at 1.50 Å", "adatom's_Bader_charge_e": 0.04, "adatom's_Hirshfeld_moment_muB": 0.78, "cell's_moment_muB": 1.0, "highest_filled_and_lowest_empty_level_at_the_sampled_k_points_from_the_vacuum_eV": {"r²SCAN+rVV10": [-5.09, -3.98], "HSE06+D3(BJ)": [-5.31, -3.8]}, "atoms_around_the_adatom_A": "Bi 0.00 0.00 0.00; Si -1.35 1.35 -1.85; Si 1.35 -1.35 -1.85; H -2.27 2.27 -1.11; H 2.27 -2.27 -1.12; Si -0.04 -2.68 -3.20; Si -2.68 -0.04 -3.20; Si 2.68 0.05 -3.19; Si 0.05 2.68 -3.19"}, "saddle of the hop": {"energy_over_the_lowest_site_eV": 1.843, "nearest_neighbours_A": "1 H at 2.01, 2 Si at 2.67", "height_over_the_clean_slab's_outermost_atom_A": 0.56, "most_displaced_atom_of_the_slab": "H, by 1.68 Å, with its neighbours 1 Si at 1.50 Å", "adatom's_Bader_charge_e": 0.15, "adatom's_Hirshfeld_moment_muB": 0.2, "cell's_moment_muB": 1.0, "highest_filled_and_lowest_empty_level_at_the_sampled_k_points_from_the_vacuum_eV": {"r²SCAN+rVV10": [-4.75, -3.85], "HSE06+D3(BJ)": [-4.88, -3.69]}, "adatom's_rough_share_of_the_motion_along_the_path": 0.06, "atoms_around_the_adatom_A": "Bi 0.00 0.00 0.00; H 0.20 -1.97 -0.37; Si 0.96 -1.61 -1.90; Si -1.71 0.94 -1.83; H -2.68 1.87 -1.16; H 1.22 3.51 -0.55; H 3.68 1.09 -0.55; Si -0.26 2.24 -3.16; Si 1.57 3.14 -1.95; Si 2.48 -0.39 -3.18; Si 3.30 1.45 -1.95"}, "other site 1": {"energy_over_the_lowest_site_eV": 0.912, "nearest_neighbours_A": "1 H at 1.80, 1 Si at 2.67, 1 Si at 2.69", "height_over_the_clean_slab's_outermost_atom_A": 0.61, "most_displaced_atom_of_the_slab": "H, by 2.52 Å, with its neighbours 1 Bi at 1.80 Å", "adatom's_Bader_charge_e": 0.32, "adatom's_Hirshfeld_moment_muB": 0.04, "cell's_moment_muB": 1.0, "highest_filled_and_lowest_empty_level_at_the_sampled_k_points_from_the_vacuum_eV": {"r²SCAN+rVV10": [-4.84, -3.64]}, "atoms_around_the_adatom_A": "Bi 0.00 0.00 0.00; H 1.28 1.27 0.14; Si 1.40 -1.22 -1.92; Si -1.26 1.45 -1.88; H -2.19 2.38 -1.16; Si -2.58 0.04 -3.22; Si 0.06 -2.59 -3.22; H -1.40 -3.85 -0.60; H -3.84 -1.40 -0.61"}, "structure with a surface bond to H opened": {"found": "Apart from the search, by a relaxation that began with the atom inside such a bond. Here one Si–H bond has gone from 1.49 to 3.22 Å, with that H 1.80 Å from the adatom. Any other method relaxed this structure.", "nearest_neighbours_A": "1 H at 1.80, 1 Si at 2.66", "height_over_the_clean_slab's_outermost_atom_A": 1.03, "most_displaced_atom_of_the_slab": "H, by 2.06 Å, with its neighbours 1 Bi at 1.80 Å", "adatom's_Hirshfeld_moment_muB": 0.86, "atoms_around_the_adatom_A": "Bi 0.00 0.00 0.00; H 1.63 0.65 0.42; Si 0.88 -0.68 -2.42; H -2.46 2.68 -1.03; H -2.19 -3.01 -1.04; Si -0.89 -1.61 -3.66; H 3.24 2.43 -1.04; H 2.97 -2.77 -1.03"}}, "clean_surface": {"band_edges_on_a_Γ_centred_2x2_mesh_from_the_vacuum_eV": {"r²SCAN+rVV10": [-5.19, -3.77], "HSE06+D3(BJ)": [-5.43, -3.59]}, "the_same_at_the_k_points_of_the_adatom's_runs,_which_can_miss_the_edges": {"r²SCAN+rVV10": [-5.24, -3.56], "HSE06+D3(BJ)": [-5.49, -3.37]}}, "free_atom": {"moment_muB": {"r²SCAN+rVV10": 3.0, "rev-vdW-DF2": 3.0, "PBEsol": 3.0, "HSE06+D3(BJ)": 3.0}}, "notes_on_the_results": {"doubts": ["The search's lowest site opens no bond of the surface's caps. A separate start, with the atom inside one of the surface's bonds to H, ended with one Si–H bond open, 0.71 eV higher in r²SCAN+rVV10. That is only a local minimum, and other such structures, which can be far lower, weren't sought.", "In r²SCAN+rVV10 a saddle lies above the free atom, so the atom may leave the surface before it makes that hop.", "The search in r²SCAN+rVV10 ended with a site or path that DFT hadn't converged and that might change a barrier.", "r²SCAN+rVV10 converged on a lower saddle than the one given, which the search's last paths don't include, so it may have missed a lower route."]}, "run_times": ["r²SCAN+rVV10 relaxation of a clean slab (80 atoms): 49 s on 16 vCPUs (AMD EPYC).", "search for sites and paths on the learned potential PET-MAD-S v1.6.0 (81 atoms): 652 s on 8 vCPUs (AMD EPYC).", "r²SCAN+rVV10 single points that steer the search in the DFT code, 35 runs (81 atoms): 56 to 305 s each on 16 vCPUs (AMD EPYC, AMD EPYC 9755, Intel Xeon, Intel Xeon 6975P-C, Intel Xeon Platinum 8488C).", "search for sites and paths on the learned potential PET-OMat-S v1.0.0, corrected to the DFT points so far, 10 runs (81 atoms): 274 to 1,423 s each on 16 vCPUs (AMD EPYC, Intel Xeon).", "r²SCAN+rVV10 points that settle a minimum, and its search for lower states, in the DFT code, 2 runs (81 atoms): 156 to 261 s each on 16 vCPUs (AMD EPYC).", "r²SCAN+rVV10 points that settle a saddle, and its search for lower states, in the DFT code, 11 runs (81 atoms): 160 to 1,368 s each on 16 vCPUs (AMD EPYC, Intel Xeon).", "search for sites between the caps, on the learned potential PET-MAD-S v1.6.0 (81 atoms): 84 s on 16 vCPUs (Intel Xeon).", "search for sites between the caps, on the learned potential PET-OMat-S v1.0.0 (81 atoms): 100 s on 16 vCPUs (AMD EPYC).", "search for sites and paths on the learned potential PET-OMat-S v1.0.0, corrected to the DFT points so far, 3 runs (81 atoms): 476 to 1,471 s each on 8 vCPUs (Intel Xeon).", "r²SCAN+rVV10 single point of a clean slab, with the search for lower states, in the DFT code (80 atoms): 44 s on 16 vCPUs (AMD EPYC).", "r²SCAN+rVV10 states of a free atom in the DFT code (1 atoms): 66 s on 8 vCPUs (AMD EPYC).", "r²SCAN+rVV10 single point of a clean slab, for its band edges, in the DFT code (80 atoms): 6 s on one H200.", "r²SCAN+rVV10 points that settle a minimum, and its search for lower states, in the DFT code (81 atoms): 46 s on one H100.", "rev-vdW-DF2 relaxation of a clean slab, 2 runs (80 atoms): 25 to 51 s each on 16 vCPUs (AMD EPYC).", "rev-vdW-DF2 points that settle a minimum, and its search for lower states, in the DFT code (81 atoms): 22 s on one H100.", "PBEsol relaxation of a clean slab, 2 runs (80 atoms): 16 to 35 s each on 16 vCPUs (AMD EPYC).", "PBEsol points that settle a minimum, and its search for lower states, in the DFT code (81 atoms): 30 s on one H100.", "rev-vdW-DF2 single point of a clean slab, with the search for lower states, in the DFT code (80 atoms): 38 s on 16 vCPUs (AMD EPYC).", "rev-vdW-DF2 states of a free atom in the DFT code (1 atoms): 38 s on 8 vCPUs (AMD EPYC).", "rev-vdW-DF2 points that settle a minimum, and its search for lower states, in the DFT code (81 atoms): 135 s on 16 vCPUs (Intel Xeon).", "rev-vdW-DF2 points that settle a saddle, and its search for lower states, in the DFT code (81 atoms): 270 s on 16 vCPUs (Intel Xeon).", "PBEsol single point of a clean slab, with the search for lower states, in the DFT code (80 atoms): 31 s on 16 vCPUs (AMD EPYC).", "PBEsol states of a free atom in the DFT code (1 atoms): 16 s on 8 vCPUs (AMD EPYC).", "PBEsol points that settle a minimum, and its search for lower states, in the DFT code (81 atoms): 161 s on 16 vCPUs (Intel Xeon).", "PBEsol points that settle a saddle, and its search for lower states, in the DFT code (81 atoms): 153 s on 16 vCPUs (AMD EPYC).", "HSE06+D3(BJ) single point of a clean slab, with the search for lower states, in the DFT code (80 atoms): 23 s on one H200.", "HSE06+D3(BJ) states of a free atom in the DFT code (1 atoms): 33 s on 8 vCPUs (AMD EPYC).", "HSE06+D3(BJ) single point of a clean slab, for its band edges, in the DFT code (80 atoms): 9 s on one H200.", "HSE06+D3(BJ) single points, with the search for lower states, in the DFT code (81 atoms): 38 s on one H100."]}